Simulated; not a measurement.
{"formula": "BaAuGeTe3", "space_group": "P2_1/m", "property": "Bader charges", "method": {"name": "r²SCAN+rVV10, with Bader's analysis of the density", "program": "our DFT code", "known_error": "In our tests on over 100 crystals, our DFT code's and VASP's mean charges of an element differed by 0.01 e in the median, and by about 0.3 e at most, in perchlorates, where our DFT code's match a calculation with all the electrons."}, "notes": ["Sites are numbered by element in the order of the structure's list, and are given only where an element's atoms differ by 0.05 e or more.", "A Bader charge is not an oxidation state: in a salt it's usually smaller, and in an alloy it also counts how the atoms share the space.", "Our own script averages the atoms' charges, and gives any maximum of the density on a bond between two like atoms of a non-metal or metalloid to those atoms.", "Electrons between the atoms, as in an electride, count as an atom's unless the density has a maximum there.", "The values leave out spin–orbit coupling."], "structure": {"cell": {"a": 9.034, "b": 4.361, "c": 9.756, "beta": 104.17}, "sites": [["Ba", "2e", 0.1801, 0.25, 0.249], ["Au", "2e", 0.0763, 0.25, 0.5744], ["Ge", "2e", 0.6572, 0.25, 0.1272], ["Te", "2e", 0.1239, 0.25, 0.8774], ["Te", "2e", 0.5521, 0.25, 0.8344], ["Te", "2e", 0.7447, 0.25, 0.4478]], "relaxed_in": "r²SCAN+rVV10", "starting_structure": "a calculated one from the Alexandria database"}, "values": {"mean_charges_e": {"Ba": 1.37, "Au": -0.3, "Ge": 0.53, "Te": -0.53}, "charges_of_unlike_sites_e": {"Te1": -0.69, "Te2": -0.68, "Te3": -0.23}, "mean_basin_volumes_Å3": {"Ba": 28.2, "Au": 23.0, "Ge": 18.9, "Te": 38.8}}, "ground_state": {"method": "r²SCAN+rVV10", "program": "our DFT code", "energy_above_hull_meV_per_atom": 138, "magnetic_order": "none"}, "run_times": {"this_property": ["Our DFT code, r²SCAN+rVV10 single point with Bader charges (12 atoms, 240 k-points): 39 s on 16 vCPUs (Intel Xeon)."]}}